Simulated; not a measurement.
{"formula": "CeAg2HgCl8", "space_group": "P2/m", "property": "band gap", "method": {"name": "HSE06, without phonons or spin–orbit coupling, but for the values that name the coupling", "program": "dft", "known_error": "In our three tests on gaps that end in an empty f level, HSE06 without spin–orbit coupling lay 0 to 1.1 eV above the measured optical gap."}, "notes": ["The change that spin–orbit coupling makes to the gap is from HSE06 made self-consistent with it.", "Coordinates of k are in the reciprocal axes of the conventional cell."], "values": {"band_gap_eV": 1.95, "gap_type": "indirect, but nearly direct", "valence_top_at": "Γ", "conduction_bottom_at": "zone-boundary point k = (0, 0, 0.5)", "least_direct_gap_eV": 1.98, "least_direct_gap_at": "Γ", "band_gap_with_spin_orbit_eV": 1.82, "least_direct_gap_with_spin_orbit_eV": 1.83}, "structure": {"cell": {"a": 6.03, "b": 8.276, "c": 6.262, "beta": 93.3}, "sites": [["Ag", "2i", 0, 0.2591, 0], ["Ce", "1g", 0.5, 0, 0.5], ["Hg", "1h", 0.5, 0.5, 0.5], ["Cl", "2m", 0.2383, 0, 0.1548], ["Cl", "2n", 0.2478, 0.5, 0.1813], ["Cl", "4o", 0.2571, 0.2315, 0.6647]], "relaxed_in": "r²SCAN+rVV10", "starting_structure": "a calculated one from the Alexandria database"}, "ground_state": {"method": "r²SCAN+rVV10", "program": "dft", "energy_above_hull_meV_per_atom": 26, "band_gap_eV": 0.78, "band_gap_with_spin_orbit_eV": 0.67, "magnetic_order": "none"}, "run_times": {"this_property": ["HSE06 single point with band energies (12 atoms, 60 k-points, bands at 8 k-points): 6.2 min on 16 vCPUs (Intel Xeon).", "HSE06 single point (12 atoms, 12 k-points): 41 s on 16 vCPUs (Intel Xeon).", "HSE06+SOC single point (12 atoms, 12 k-points): 4.5 min on 16 vCPUs (Intel Xeon).", "Together these used 3.0 vCPU-hours."]}}